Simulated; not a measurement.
{"formula": "BaIn2Se4", "space_group": "Fddd", "property": "surface energy and band edges", "of": {"face": "(0 1 1)", "terminations": ["3.5 Se (out of 4 Se), with In at 0.53 Å beneath it as cut", "0.5 Se (out of 4 Se), with Se at 1.04 Å beneath it as cut"]}, "method": {"name": "r²SCAN+rVV10 on a slab", "program": "dft"}, "notes": ["The cut shares one plane's atoms unevenly between the two sides, and a face that ends in a whole plane can have very different values.", "The cut breaks 7.3 Ba–Se (3.34 to 3.42 Å) and 1.8 In–Se (2.55 to 2.63 Å) bonds per nm², for the two new faces together.", "The slab's two sides differ, so its energy and stress are their means, and any pair of numbers is in the order of the terminations.", "The slab is bare and stoichiometric. A learned potential (PET-OMat) chose its cut.", "The remaining notes are on the crystal's structure and ground state.", "The gap in r²SCAN+rVV10 is typically 20 to 30% too narrow, by our tests."], "caution": "Some of these results are doubtful; see the notes after them.", "values": {"mean_surface_energy_J_per_m2": null, "ionisation_energy_eV": null, "electron_affinity_eV": null}, "structure": {"origin_choice": 2, "cell": {"a": 13.639, "b": 22.529, "c": 22.768}, "sites": [["Ba", "8a", 0.125, 0.125, 0.125], ["Ba", "8b", 0.125, 0.125, 0.625], ["Ba", "16g", 0.125, 0.125, 0.3726], ["In", "32h", 0.0868, 0.3043, 0.2498], ["In", "32h", 0.1245, 0.2613, 0.7507], ["Se", "32h", 0.001, 0.25, 0.3372], ["Se", "32h", 0.0014, 0.2504, 0.6633], ["Se", "32h", 0.0043, 0.0927, 0.2488], ["Se", "32h", 0.0166, 0.0853, 0.7512]], "relaxed_in": "r²SCAN+rVV10", "starting_structure": "a calculated one from the Materials Project", "slab": {"atoms": 168, "thickness_A": 24.0, "surface_cell": {"a": 13.64, "b": 16.02, "gamma": 90.0}}}, "ground_state": {"method": "r²SCAN+rVV10", "program": "dft", "energy_above_hull_meV_per_atom": 0, "magnetic_order": "none"}, "notes_on_the_results": {"notes": ["As cut, the slab has an electric field inside, from a polar cut or from charge that passes between its sides, and it wasn't relaxed. Another termination of this face needn't have one. Such a field tilts a slab's levels, and makes its energy depend on its thickness. So its figures are unreliable, and none is given as a value."], "on_the_method": {"known_error": "None applies, since it gives no value."}}, "run_times": {"this_property": ["The learned potential PET-OMat, first guess at the structure, which DFT may not use (56 atoms): 7 s on 4 vCPUs (AMD EPYC).", "The learned potential PET-OMat, screening and relaxations of candidate slabs, 4 runs: from 96 s (at most 128 atoms, 1 face) to 7.9 min (at most 128 atoms, 9 faces) on 16 vCPUs, summing to 19 min.", "r²SCAN+rVV10 single point, 22 runs: from 8 s (56 atoms, 1 k-point, cell with vacuum) to 21 min (112 atoms, 25 k-points, cell with vacuum) on 16 vCPUs, summing to 77 min.", "r²SCAN+rVV10 single point (168 atoms, 16 k-points, cell with vacuum): 18 min on 32 vCPUs (Intel Xeon).", "r²SCAN+rVV10 single point (56 atoms, 12 k-points): 76 s on 4 vCPUs (Intel Xeon 6975P-C).", "r²SCAN+rVV10 single point (56 atoms, 4 k-points, cell with vacuum): 4 s on one H100 GPU.", "r²SCAN+rVV10 relaxation in a fixed cell, 7 runs (cell with vacuum): from 60 s (112 atoms, 4 k-points, 2 steps) to 10 min (112 atoms, 4 k-points, 7 steps) on 16 vCPUs, summing to 22 min.", "r²SCAN+rVV10 relaxation in a fixed cell (56 atoms, 4 k-points, cell with vacuum, 5 steps): 5 s on one H100 GPU.", "r²SCAN+rVV10 single point with band energies, 6 runs: from 14 s (56 atoms, 4 k-points, bands at 1 k-point) to 21 min (168 atoms, 4 k-points, bands at 12 k-points, cell with vacuum) on 16 vCPUs, summing to 63 min.", "HSE06 single point (56 atoms, 3 k-points): 23 s on 32 vCPUs (AMD EPYC).", "HSE06 single point, 4 runs (1 k-point, cell with vacuum): from 35 s (56 atoms) to 2.1 min (112 atoms) on 16 vCPUs (AMD EPYC), summing to 3.9 min.", "Together these used 59 vCPU-hours and 9 s of an H100.", "These runs were for 6 cuts of its faces together."]}}